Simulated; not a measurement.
{"formula": "Y2AgZn3Al4", "space_group": "P-4m2", "property": "electric field gradients and quadrupole couplings", "method": {"name": "r²SCAN", "program": "dft", "known_error": "In our tests on 74 crystals, 83 quadrupole couplings of various elements lay typically 10% from the measured ones, and within 25% four times in five, though small ones can be far off."}, "notes": ["The gradients are for atoms at rest. Vzz is the tensor's principal value of largest size. A coupling is the size of eQVzz/h, for the isotope's tabulated quadrupole moment Q (Stone, IAEA, INDC(NDS)-0833, 2021). A site's number counts its element's sites in the structure's order."], "caution": "Some of these results are doubtful; see the notes after them.", "values": {"sites": {"Y": {"Vzz_1e21_V_per_m2": 3.8, "asymmetry": 0.16}, "Ag": {"Vzz_1e21_V_per_m2": -4.23, "asymmetry": 0.0}, "Zn1": {"Vzz_1e21_V_per_m2": -1.99, "asymmetry": 0.0, "isotope": "67Zn", "quadrupole_coupling_size_MHz": 5.86, "highest_NQR_line_MHz": 1.76}, "Zn2": {"Vzz_1e21_V_per_m2": 0.09, "asymmetry": 0.65, "isotope": "67Zn", "quadrupole_coupling_size_MHz": 0.269, "highest_NQR_line_MHz": 0.075}, "Al1": {"Vzz_1e21_V_per_m2": -1.32, "asymmetry": 0.0, "Vzz_axis": "along c", "isotope": "27Al", "quadrupole_coupling_size_MHz": 4.67, "highest_NQR_line_MHz": 1.4}, "Al2": {"Vzz_1e21_V_per_m2": -1.3, "asymmetry": 0.0, "Vzz_axis": "along c", "isotope": "27Al", "quadrupole_coupling_size_MHz": 4.62, "highest_NQR_line_MHz": 1.39}, "Al3": {"Vzz_1e21_V_per_m2": 0.2, "asymmetry": 0.03, "Vzz_axis": "at right angles to c", "isotope": "27Al", "quadrupole_coupling_size_MHz": 0.692, "highest_NQR_line_MHz": 0.208}}}, "structure": {"cell": {"a": 4.147, "c": 10.828}, "sites": [["Y", "2g", 0, 0.5, 0.2531], ["Ag", "1a", 0, 0, 0], ["Zn", "1b", 0.5, 0.5, 0], ["Zn", "2g", 0, 0.5, 0.6391], ["Al", "1c", 0.5, 0.5, 0.5], ["Al", "1d", 0, 0, 0.5], ["Al", "2g", 0, 0.5, 0.8627]], "relaxed_in": "r²SCAN", "starting_structure": "a calculated one from the Alexandria database"}, "ground_state": {"method": "r²SCAN", "program": "dft", "energy_above_hull_meV_per_atom": 35, "magnetic_order": "none"}, "notes_on_the_results": {"notes": ["By Löwdin's projections, Al1's p orbital along the axis of Vzz holds 1.05 electrons, and the two across it 0.84 each on average; Al2's p orbital along the axis of Vzz holds 1.06 electrons, and the two across it 0.84 each on average; Al3's p orbital along the axis of Vzz holds 1.00 electrons, and the two across it 0.98 each on average. These counts move charge from anions to cations, so they compare only between sites with like neighbours, and to about 0.03 electron. In our tests such counts followed large changes of a gradient, but not always those of about 10%.", "At Y, Ag, Zn1 and Zn2, a coarser mesh of k-points may change the gradient by up to a quarter, or by 0.04 × 10²¹ V/m² where it is small."]}, "run_times": {"this_property": ["r²SCAN single point with electric field gradients (10 atoms, 2,250 k-points): 28 s on 16 vCPUs (AMD EPYC).", "r²SCAN single point with electric field gradients (10 atoms, 968 k-points): 40 s on 4 vCPUs (AMD EPYC).", "r²SCAN single point (10 atoms, 486 k-points): 33 s on 4 vCPUs (AMD EPYC).", "Together these used 12 vCPU-minutes."]}}